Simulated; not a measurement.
{"material": "amorphous Hf₂Si₂O₅N₂", "defect": "Zn in place of Si", "method": "These results are calculated by density functional theory, in the hybrid HSE06 unless a key names another functional. The film is modelled by 6 periodic cells, with no surface, which were chosen from 12 for a low energy, a wide gap and few dangling bonds. First the learned potential PET-MAD-S 1.6 quenched them from the melt at about 70 K/ps, with springs to keep hot anions from pairing. r²SCAN then aged each by keeping whichever of over 100 local disturbances lowered it, and r²SCAN+rVV10 relaxed it to zero stress. Plain r²SCAN then relaxed its atoms once more. Each site is a random Si atom of a cell. The film only relaxes about the defect, and isn't melted or annealed with it, so an impurity that was there during growth may be bonded otherwise. Our plane-wave PAW DFT code relaxed each charge at fixed volume and spin, first in r²SCAN (500 eV) from distorted starts and from the neighbouring charges' structures, and then in HSE06 (450 eV) from the best of those, at Γ. Spin–orbit coupling and zero-point motion are left out. Charged cells have Kumagai and Oba's correction, and vertical levels that of Gake et al., both in our own code, with the film's dielectric constants from perturbation theory in r²SCAN, at Γ in one to three of its cells.", "known_error": "In our tests, mostly on vacancies, H and main-group guests in oxides and nitrides, a site's thermodynamic level in HSE06 moved by 0.05 eV in VASP at the same structures (root mean square), by 0.2 in a cell four times as large, and by 0.2 with 60% more starts, which moved a mean of six sites by 0.1. Most hardly moved, and a few by 1 eV or more. Those starts moved HSE06's vertical levels by 0.4 eV, and formation energies in both HSE06 and r²SCAN by 0.2, apart from two sites in Si₃N₄. Where we compared them, HSE06's gaps of such cells lay from about 1.5 eV under measured ones (SiO₂ and AlN) to about 1 over (Nb₂O₅), so whether a level near an edge is in a real film's gap isn't settled.", "check_against_measurements": "We found no measured level of an identified defect in an amorphous nitride. In HSE06, eleven vertical levels in amorphous oxides were 0.9 eV from measured absorption, photoemission and detrapping energies (root mean square), which misses our bar of 0.6, though an absorption also has the attraction that these leave out. The error in a change was 1.2 eV, against 2.1 for predicting none. HSE06's thermodynamic levels in two silicate glasses failed against redox potentials in melts: under 80% of pairs were in order, and changes were worse than predicting none. A melt compensates each charge and these cells don't, and the errors follow the defect's charge, by about 1 eV for each unit.", "definitions": "A level is the Fermi level at which two relaxed charges are equal in energy, whatever barrier lies between them. A vertical level keeps the atoms of its first charge, and has no attraction between electron and hole. Each method's edges are its own highest filled and lowest empty levels of the same cell with nothing added. They can be tail states, and they and the film's own traps can lie on the miscoordinated atoms that a fast quench leaves. U is the level at which a charge gains an electron less that at which it loses one. It is given only at sites where every carrier is on or beside the defect, and the spin on the Zn changes in both steps with no bond between anions made or broken, so its mean needn't be the difference of the mean levels. A carrier counts as spread if under about half of it lies in a sphere of 15 atoms' volume. So small a cell can't hold a shallow, hydrogen-like state. A state with no unpaired electron is spin-restricted. Each method has its own state of each charge, which is the lowest that it found, except that one with a spread carrier has to be 0.7 eV lower to count, and one with a carrier trapped elsewhere 0.5 eV. Charges that weren't tried can be lower, as the film itself can trap further carriers. A bond is any contact within 0.45 Å of the covalent radii's sum that no third atom bridges at over 80°. Formation energies have the Fermi level at the method's own valence edge, and exchange atoms with hcp Zn and Si. They leave out what the glass itself gained, where undoing the defect shows a gain. If the Zn held all the change, its formal valence would be the charge plus 4. An atom's spin or share is that in its Voronoi cell.", "charges_tried": ["0", "−1", "−2"], "site": "2 of 6", "place_angstrom": [2.44, 3.81, 5.62], "bonds_of_the_Si_that_was_there_in_r2scan": "O at 1.61, O at 1.66, O at 1.68, N at 1.68 Å", "the_host_cells_atoms_by_number_of_bonds_in_r2scan": {"Hf": {"5": 5, "6": 8, "7": 7}, "N": {"3": 13, "4": 7}, "O": {"2": 19, "3": 27, "4": 4}, "Si": {"4": 20}}, "structure_before_relaxing_made_from_the_r2scan_host": {"lattice_angstrom": [[11.455, 0.449, -0.121], [0.453, 11.034, -0.232], [-0.119, -0.224, 11.105]], "positions_angstrom": {"Hf1": [3.42, 9.98, 8.93], "Hf2": [8.61, 2.33, 2.65], "Hf3": [7.91, 3.06, 6.14], "Hf4": [0.25, 1.92, 4.17], "Hf5": [-0.2, 7.0, 1.95], "Hf6": [10.84, 3.93, 0.81], "Hf7": [9.55, 0.52, 7.88], "Hf8": [0.76, 9.98, 2.59], "Hf9": [3.11, 8.39, 0.63], "Hf10": [9.37, 10.28, 3.95], "Hf11": [5.69, 11.09, 10.83], "Hf12": [2.98, 0.39, 5.94], "Hf13": [1.41, 6.32, 4.52], "Hf14": [5.5, 1.24, 3.21], "Hf15": [6.29, 0.53, 7.94], "Hf16": [3.27, 5.1, 10.76], "Hf17": [2.29, 0.94, 0.86], "Hf18": [9.76, 4.88, 4.41], "Hf19": [0.36, 7.86, 10.0], "Hf20": [6.05, 4.34, 3.21], "N21": [8.46, 10.96, 8.68], "N22": [3.08, 7.4, 5.21], "N23": [2.16, 9.98, 4.39], "N24": [2.19, 0.65, 9.81], "N25": [6.29, 5.25, 1.44], "N26": [8.78, 5.88, 8.66], "N27": [7.44, 10.06, -0.13], "N28": [10.71, 1.06, 9.57], "N29": [4.09, 0.1, 4.29], "N30": [2.78, 10.25, 1.85], "N31": [2.93, 9.82, 6.92], "N32": [2.13, 4.4, 4.07], "N33": [8.01, 3.86, 4.06], "N34": [10.63, 3.36, 5.56], "N35": [4.58, 7.02, 0.16], "N36": [9.26, 3.08, 7.87], "N37": [-0.98, 0.41, 3.71], "N38": [7.49, 3.8, 10.07], "N39": [7.73, 6.61, -0.03], "N40": [6.3, 3.1, 7.65], "O41": [0.54, 2.04, 8.01], "O42": [11.2, 4.92, 7.79], "O43": [0.82, 2.33, 11.0], "O44": [6.53, 8.11, 1.75], "O45": [3.91, 3.89, 6.26], "O46": [6.66, 2.59, 2.12], "O47": [4.42, 1.39, 6.95], "O48": [11.1, 9.52, 8.19], "O49": [9.49, 1.88, 0.83], "O50": [5.96, 2.63, 5.14], "O51": [1.79, 2.24, 2.57], "O52": [4.78, 4.09, 9.86], "O53": [4.21, 9.72, 10.9], "O54": [8.69, 5.34, 6.08], "O55": [2.98, 4.32, 1.33], "O56": [10.85, 6.48, 3.82], "O57": [11.58, 5.56, 1.39], "O58": [7.63, 0.85, 3.7], "O59": [8.05, 1.13, 6.52], "O60": [10.55, 3.53, 2.95], "O61": [0.82, 8.05, 5.99], "O62": [8.17, 8.98, 4.8], "O63": [8.71, 8.35, 9.28], "O64": [10.08, 4.25, 10.18], "O65": [1.64, 4.99, 6.46], "O66": [6.53, 10.06, 6.5], "O67": [4.14, 8.42, 3.0], "O68": [2.09, 8.86, 9.95], "O69": [10.26, 7.17, 10.86], "O70": [8.84, 4.33, 1.4], "O71": [5.84, 1.65, 9.82], "O72": [10.96, 9.1, 3.27], "O73": [1.96, 2.2, 5.59], "O74": [1.64, 7.04, 2.75], "O75": [5.02, 5.92, 3.86], "O76": [0.81, 6.73, 8.41], "O77": [0.7, 11.24, 0.86], "O78": [10.0, 7.54, 6.67], "O79": [10.16, 10.33, -0.39], "O80": [4.31, 3.11, 3.25], "O81": [2.22, 4.58, 9.08], "O82": [7.4, 7.52, 6.89], "O83": [6.23, 10.66, 1.88], "O84": [4.2, 1.37, 1.28], "O85": [5.68, 8.14, 5.05], "O86": [5.38, 10.52, 8.83], "O87": [10.32, 10.22, 5.98], "O88": [8.74, 9.53, 2.18], "O89": [1.95, 6.81, -0.15], "O90": [0.68, 8.61, 1.0], "Si91": [4.51, 7.39, 4.28], "Si92": [2.3, 8.82, 5.71], "Si93": [6.16, 6.86, 0.78], "Si94": [6.97, 8.68, 5.82], "Si95": [10.39, 0.79, 0.0], "Si96": [8.6, 9.83, 9.92], "Si97": [8.82, 6.91, 10.03], "Si98": [7.32, 9.5, 1.47], "Si99": [8.88, 4.2, 9.13], "Si100": [0.72, 1.46, 9.56], "Si101": [10.81, 3.46, 7.26], "Si102": [5.08, 2.83, 6.51], "Si103": [8.71, 6.62, 7.13], "Si104": [3.57, 9.97, 3.29], "Si105": [7.65, 4.93, 0.45], "Si106": [1.17, 5.21, 8.08], "Si107": [10.91, 8.87, 6.72], "Si108": [6.04, 3.24, 9.4], "Si109": [2.82, 3.57, 2.73], "Zn110": [2.44, 3.81, 5.62]}}, "gap_in_hse06_ev": 4.17, "gap_in_r2scan_ev": 3.25, "levels": [{"charges": "0/−1", "above_valence_edge_in_hse06_ev": 0.84, "below_conduction_edge_in_hse06_ev": 3.34, "above_valence_edge_in_r2scan_ev": 0.24, "notes_on_hse06": ["Here a carrier lies mainly on the film's atoms beyond the defect's first neighbours at charge 0, in a trap that the film has anyway or that the defect made."]}, {"charges": "−1/−2", "above_valence_edge_in_hse06_ev": 0.78, "below_conduction_edge_in_hse06_ev": 3.4, "above_valence_edge_in_r2scan_ev": 0.22, "notes_on_hse06": ["Here the spin changes on the atoms beside the Zn, and hardly on the Zn itself."]}, {"charges": "0/−2", "above_valence_edge_in_hse06_ev": 0.81, "below_conduction_edge_in_hse06_ev": 3.37, "above_valence_edge_in_r2scan_ev": 0.23, "notes_on_hse06": ["Here a carrier lies mainly on the film's atoms beyond the defect's first neighbours at charge 0, in a trap that the film has anyway or that the defect made."]}], "vertical_levels": [{"from_charge": "−1", "to_charge": "−2", "above_valence_edge_in_hse06_ev": 2.04, "below_conduction_edge_in_hse06_ev": 2.13}], "states_in_hse06": [{"charge": "0", "unpaired_electrons": 0, "carriers": "some trapped elsewhere in the film", "lowest_of_the_charges_tried_at_fermi_levels": "below 0.81 eV", "formation_energy_in_r2scan_ev": 5.66, "bonds_of_the_added_Zn": "O at 1.85, N at 1.95, O at 2.04, O at 2.07 Å", "new_bonds_between_anions": ["N25–N35 at 1.61 Å"], "trapped_pairs": [{"what": "two holes, in a new bond", "mainly_on": [{"atom": "N25", "from_the_added_atom_angstrom": 6.1, "bonds": "N at 1.61, Si at 1.76, Si at 1.77, Hf at 2.23 Å"}, {"atom": "N35", "from_the_added_atom_angstrom": 6.4, "bonds": "N at 1.61, Si at 1.66, Hf at 2.20 Å"}]}], "other_minima": [{"uncorrected_energy_over_this_in_hse06_ev": 0.12, "unpaired_electrons": 2}, {"uncorrected_energy_over_this_in_hse06_ev": 0.29, "unpaired_electrons": 2}], "unpaired_electrons_tried_in_either_method": [0, 2], "starts": {"HSE06": 6, "r²SCAN": 20}, "largest_force_ev_per_angstrom": 0.02, "relaxed_positions_of_atoms_that_moved_over_0.15_angstrom": {"Hf1": [3.28, 9.91, 8.86], "Hf9": [2.95, 8.51, 0.62], "Hf11": [5.63, 10.87, 10.67], "Hf12": [3.11, 0.33, 5.86], "Hf13": [1.48, 6.17, 4.65], "Hf14": [5.43, 1.17, 2.96], "Hf16": [3.34, 4.72, 10.82], "Hf17": [2.21, 1.08, 0.88], "Hf19": [0.05, 8.15, 9.98], "Hf20": [6.02, 4.25, 3.39], "N21": [8.47, 10.83, 8.49], "N27": [7.42, 9.83, -0.35], "N29": [4.17, 0.03, 4.13], "N32": [1.98, 4.3, 4.08], "N35": [5.16, 6.02, 0.59], "N39": [7.98, 6.56, 0.07], "N40": [6.38, 2.89, 7.78], "O42": [11.2, 4.92, 7.95], "O44": [6.69, 8.18, 1.8], "O45": [3.92, 4.04, 6.93], "O47": [4.58, 1.44, 6.7], "O48": [11.11, 9.68, 8.06], "O50": [5.95, 3.28, 5.34], "O51": [1.75, 2.11, 2.67], "O52": [4.74, 3.61, 9.94], "O53": [4.3, 9.29, 10.67], "O55": [2.91, 3.92, 1.32], "O63": [9.1, 8.3, 9.28], "O64": [9.95, 4.42, 10.31], "O65": [1.5, 5.41, 6.62], "O66": [6.48, 10.07, 6.36], "O68": [1.94, 8.85, 9.93], "O69": [10.39, 7.17, 10.95], "O71": [6.1, 1.4, 9.91], "O73": [1.84, 1.78, 5.6], "O76": [0.62, 6.77, 8.75], "O81": [2.15, 4.64, 9.19], "O83": [6.29, 10.63, 1.62], "O84": [4.22, 1.24, 1.12], "O85": [5.74, 8.06, 4.91], "O86": [5.22, 10.58, 8.66], "O88": [8.83, 9.72, 2.03], "O89": [2.7, 6.71, 0.05], "Si93": [6.54, 6.89, 0.9], "Si96": [8.62, 9.78, 9.77], "Si97": [9.04, 6.83, 10.07], "Si98": [7.45, 9.54, 1.31], "Si102": [5.06, 3.03, 6.71], "Si106": [1.11, 5.35, 8.2], "Si108": [6.12, 2.99, 9.49], "Si109": [2.75, 3.47, 2.86], "Zn110": [2.42, 3.74, 5.89]}}, {"charge": "−1", "unpaired_electrons": 1, "carriers": "on or beside the defect", "formation_energy_in_r2scan_ev": 5.9, "correction_included_in_hse06_ev": 0.15, "bonds_of_the_added_Zn": "O at 1.84, O at 1.97, O at 1.98, N at 2.01 Å", "atoms_with_most_spin": [{"atom": "N32", "spin": 0.84, "from_the_added_atom_angstrom": 2.0, "bonds": "Si at 1.73, Zn at 2.01, Hf at 2.14 Å"}], "other_minima": [{"uncorrected_energy_over_this_in_hse06_ev": -0.27, "unpaired_electrons": 1, "carriers": "some trapped elsewhere in the film"}, {"uncorrected_energy_over_this_in_hse06_ev": -0.14, "unpaired_electrons": 1, "carriers": "some trapped elsewhere in the film"}, {"uncorrected_energy_over_this_in_hse06_ev": 2.77, "unpaired_electrons": 1, "carriers": "some trapped elsewhere in the film"}], "unpaired_electrons_tried_in_either_method": [1], "starts": {"HSE06": 5, "r²SCAN": 10}, "largest_force_ev_per_angstrom": 0.048, "relaxed_positions_of_atoms_that_moved_over_0.15_angstrom": {"N32": [2.15, 4.45, 3.89], "O45": [4.04, 4.09, 6.45], "O55": [3.02, 4.22, 1.17], "O65": [1.46, 5.31, 6.42], "O73": [1.81, 1.83, 5.51], "O76": [0.63, 6.79, 8.48], "O81": [2.24, 4.75, 8.97], "Si106": [1.11, 5.34, 8.02], "Zn110": [2.39, 3.7, 5.73]}}, {"charge": "−2", "unpaired_electrons": 0, "lowest_of_the_charges_tried_at_fermi_levels": "above 0.81 eV", "formation_energy_in_r2scan_ev": 6.12, "correction_included_in_hse06_ev": 0.61, "bonds_of_the_added_Zn": "O at 1.84, N at 1.95, O at 2.01, O at 2.04 Å", "unpaired_electrons_tried_in_either_method": [0], "starts": {"HSE06": 2, "r²SCAN": 7}, "largest_force_ev_per_angstrom": 0.019, "relaxed_positions_of_atoms_that_moved_over_0.15_angstrom": {"Hf13": [1.45, 6.16, 4.57], "N32": [1.92, 4.3, 3.95], "O45": [4.05, 4.07, 6.55], "O65": [1.48, 5.32, 6.49], "O73": [1.82, 1.78, 5.55], "O76": [0.62, 6.79, 8.53], "O81": [2.21, 4.73, 9.05], "Zn110": [2.44, 3.72, 5.73]}}]}